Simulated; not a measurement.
{"formula": "PdCu3Au4", "space_group": "P4/mmm", "property": "Bader charges", "method": {"name": "r²SCAN, with Bader's analysis of the density", "program": "our DFT code", "known_error": "In our tests on over 100 crystals, our DFT code's and VASP's mean charges of an element differed by 0.01 e in the median, and by about 0.3 e at most, in perchlorates, where our DFT code's match a calculation with all the electrons."}, "notes": ["Sites are numbered by element in the order of the structure's list, and are given only where an element's atoms differ by 0.05 e or more.", "A Bader charge is not an oxidation state: in a salt it's usually smaller, and in an alloy it also counts how the atoms share the space.", "Our own script averages the atoms' charges, and gives any maximum of the density on a bond between two like atoms of a non-metal or metalloid to those atoms.", "Electrons between the atoms, as in an electride, count as an atom's unless the density has a maximum there.", "The values leave out spin–orbit coupling."], "structure": {"cell": {"a": 2.904, "c": 14.163}, "sites": [["Pd", "1a", 0, 0, 0], ["Cu", "1b", 0, 0, 0.5], ["Cu", "2g", 0, 0, 0.256], ["Au", "2h", 0.5, 0.5, 0.1365], ["Au", "2h", 0.5, 0.5, 0.3781]], "relaxed_in": "r²SCAN", "starting_structure": "a calculated one from the Materials Project"}, "values": {"mean_charges_e": {"Pd": 0.05, "Cu": 0.38, "Au": -0.29}, "charges_of_unlike_sites_e": {"Au1": -0.23, "Au2": -0.36}, "mean_basin_volumes_Å3": {"Pd": 15.2, "Cu": 10.9, "Au": 17.9}}, "ground_state": {"method": "r²SCAN", "program": "our DFT code", "energy_above_hull_meV_per_atom": 10, "magnetic_order": "none"}, "run_times": {"this_property": ["Our DFT code, r²SCAN single point with Bader charges (8 atoms, 864 k-points): 30 s on 4 vCPUs (AMD EPYC)."]}}